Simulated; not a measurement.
{"material": "amorphous In₆Te₇₆Se₁₈", "family": "selector and phase-change alloys", "design": {"base": "Te", "second": "In", "second_percent": 6, "third": "Se", "third_percent": 18, "fourth": null, "fourth_percent": 0}, "nominal_atomic_percent": {"In": 6.0, "Se": 18.0, "Te": 76.0}, "method": "One cell of this glass. A learned potential (a NEP) made a melt of about 100 atoms at 1400 K. The DFT code then cooled it on r²SCAN+rVV10's own forces, from 1200 to 300 K at 14 K/ps under 0.3 GPa, at Γ, with large-core PAW datasets, a cutoff of 300 eV, a smearing of 0.15 eV, steps of 10 fs and a loose convergence of the electrons. It then relaxed the atoms and the volume at 0 K, with its usual datasets. One cell's values scatter about the glass's. The load was chosen to bring six trial glasses near their measured densities when a learned potential cooled them. So fast a quench leaves more disorder than a real glass has, and the composition may really crystallise or unmix. The DFT code calculated the cells in r²SCAN+rVV10 at Γ, without spin. A cell counts as relaxed if no force is over 0.15 eV/Å. A learned potential proposes how the ions follow a strain or a field, and directions in which it slides are pinned. That can leave one cell's modulus a fifth too high. The moduli are Voigt's averages, an upper bound. Neighbours are counted within 0.4 Å of the sum of their covalent radii but not across four-membered rings, and their means are over the atoms. The mean bond length averages each kind of bond's median. The formation energy is from the elements' crystals, in the same build and at the same cutoff but on their own k-meshes, with no correction. The electrons' responses are plain r²SCAN's. ε∞ and the Born charges are by perturbation theory, on a shifted 2×2×2 mesh. The spectrum is the DFT code's, of independent electrons on a 2×2×2 mesh, with the empty bands raised by HSE06's shift. Tauc's line is fitted where α is 100,000 to 400,000 per cm. The index is at 1550 nm, from that spectrum alone. The index leaves out the defects' absorption, below the Tauc gap or under 0.25 eV in r²SCAN. A nearly gapless cell's index can be a fifth from the others'. In plain r²SCAN this cell's gap is 0.78 eV at Γ, but 0.64 eV on the spectrum's mesh, so a gap at Γ overstates its band gap.", "check_against_measurements": "None of these values has been checked against measurements.", "atoms_in_the_cell": {"In": 6, "Se": 18, "Te": 76}, "density_g_per_cm3": 5.44, "youngs_modulus_gpa": null, "mean_coordination": 2.36, "mean_bond_length_angstrom": 2.745, "formation_energy_ev_per_atom": 0.028, "static_dielectric_constant": 27.646, "refractive_index": 4.277, "tauc_gap_ev": null, "bulk_modulus_gpa": null, "shear_modulus_gpa": null, "electronic_dielectric_constant": 14.845, "hse06_gap_between_levels_at_gamma_ev": 1.062, "failures": [], "structure_relaxed_by_dft": {"cubic_cell_side_angstrom": 15.332, "positions_angstrom": {"In": [[13.836, 2.092, 0.755], [7.459, 4.105, 0.94], [6.005, 14.809, 5.367], [0.69, 9.946, 0.932], [5.555, 2.214, 12.974], [7.726, 2.872, 4.545]], "Se": [[6.072, 13.026, 12.803], [3.609, 12.448, 9.177], [10.411, 8.195, 3.483], [6.997, 1.791, 15.05], [12.532, 15.3, 1.625], [7.881, 11.125, 9.252], [12.466, 6.392, 12.628], [1.101, 1.758, 0.956], [15.022, 12.357, 1.029], [4.704, 12.561, 5.592], [15.272, 0.013, 3.613], [7.078, 7.144, 5.077], [2.533, 10.011, 6.005], [11.789, 6.392, 8.342], [12.954, 12.52, 4.598], [11.194, 9.73, 6.49], [3.162, 10.105, 1.754], [13.066, 2.658, 13.658]], "Te": [[13.823, 14.063, 10.257], [13.136, 9.356, 13.754], [3.565, 7.19, 8.419], [1.345, 0.138, 14.318], [9.824, 11.93, 13.901], [3.902, 6.251, 0.346], [4.84, 13.881, 1.246], [2.081, 7.439, 6.113], [2.179, 13.203, 0.283], [9.055, 7.273, 1.488], [10.387, 5.81, 11.206], [4.154, 3.872, 7.105], [5.598, 10.911, 3.897], [6.304, 9.935, 7.671], [8.508, 9.493, 13.389], [9.018, 9.049, 10.386], [5.733, 4.255, 3.135], [7.756, 0.075, 7.444], [14.65, 5.504, 11.584], [12.914, 2.703, 7.179], [3.808, 14.833, 8.321], [2.811, 2.748, 13.004], [1.167, 9.336, 13.494], [2.086, 14.096, 4.369], [10.598, 15.312, 15.274], [7.853, 9.945, 5.324], [13.622, 14.855, 5.568], [3.304, 7.679, 2.601], [9.956, 13.945, 4.223], [0.066, 0.898, 9.856], [1.341, 4.532, 7.365], [1.89, 8.731, 10.042], [6.466, 7.653, 10.858], [9.13, 0.353, 12.037], [12.832, 11.895, 14.872], [3.995, 9.744, 13.901], [9.081, 11.643, 2.339], [5.033, 1.372, 1.873], [11.056, 1.915, 9.14], [7.2, 2.881, 7.29], [3.848, 3.132, 9.784], [12.229, 0.319, 13.068], [7.174, 13.183, 15.07], [7.764, 0.24, 3.171], [11.719, 1.919, 4.845], [1.472, 6.196, 14.301], [1.226, 15.251, 7.494], [8.954, 4.229, 12.922], [11.955, 10.485, 10.525], [6.358, 15.202, 11.433], [11.485, 14.58, 8.594], [4.874, 9.885, 11.277], [6.496, 3.684, 10.786], [10.211, 3.714, 1.484], [0.352, 10.62, 7.376], [2.788, 5.276, 11.8], [9.766, 4.848, 7.595], [0.847, 4.507, 3.079], [15.243, 11.346, 4.707], [8.886, 12.662, 6.416], [13.234, 7.044, 0.314], [11.523, 10.188, 2.269], [0.348, 11.926, 12.041], [10.13, 4.358, 4.212], [2.854, 12.864, 11.618], [7.463, 6.464, 7.418], [13.529, 4.542, 2.227], [12.51, 11.414, 7.992], [14.828, 7.436, 9.568], [7.113, 5.946, 14.212], [7.536, 9.535, 0.861], [0.552, 2.888, 5.306], [12.639, 7.682, 6.35], [10.216, 13.107, 11.296], [14.301, 8.415, 2.483], [3.766, 1.097, 4.519]]}}, "notes_on_the_results": {"why_null": "Values of tauc_gap_ev that aren't known to be sound are left out. Values of youngs_modulus_gpa, bulk_modulus_gpa and shear_modulus_gpa that aren't known to be sound are left out."}, "run_times": ["melt and quench on a learned NEP in LAMMPS, and an anneal on PET-MAD-S 1.6, of which only 4 hot melts are used here, 6 runs (100 atoms): 696 to 801 s each on 4 vCPUs (Intel Xeon).", "r²SCAN+rVV10 dynamics in the DFT code, for one of a quench's four stages, 16 runs (100 atoms): 189 to 259 s each on one H100.", "r²SCAN+rVV10 relaxation, 4 runs (100 atoms): 301 to 575 s each on 8 vCPUs (AMD EPYC, Intel Xeon).", "r²SCAN optical spectrum and HSE06 levels in the DFT code, 4 runs (100 atoms): 132 to 189 s each on 16 vCPUs (AMD EPYC).", "r²SCAN+rVV10 elastic constants in the DFT code, with the ions' moves proposed by the learned potential PET-MAD-S 1.6, 4 runs (100 atoms): 236 to 616 s each on 16 vCPUs (AMD EPYC, Intel Xeon).", "r²SCAN response to a field in the DFT code, 3 runs (100 atoms): 28 to 42 s each on one H100.", "r²SCAN+rVV10 force constants in the DFT code, along moves proposed by the learned potential PET-MAD-S 1.6, 3 runs (100 atoms): 153 to 292 s each on 16 vCPUs (AMD EPYC, Intel Xeon)."]}